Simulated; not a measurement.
{"formula": "Pd3Te2", "space_group": "Cmcm", "property": "electron–phonon coupling and superconductivity", "method": {"name": "Harmonic phonons and their coupling to the electrons by linear response in PBEsol, with spin–orbit coupling, and then the isotropic Eliashberg equations, with an assumed μ* of 0.13, the conventional value (arXiv:cond-mat/9604124), which we take at the phonons' root mean square energy", "program": "dft", "known_error": "In our tests on 11 heavy superconductors it gave 0.4 to 3.4 times the measured transition temperatures, and typically 0.8 times."}, "notes": ["The mesh of phonons stands for a supercell 12 Å wide. The electrons' smearing of 0.4 eV, with which the phonons were calculated, can hide a weak charge-density wave. For the sums over the Fermi surface, the phonons and their coupling were interpolated onto a much denser mesh.", "With an eighth of the points on the mesh for the Fermi surface, λ comes out within 1%, and the transition within 0.1 K. The full mesh's density of states is within 3% of the converged one. The phonons' own mesh wasn't refined. At q = (0, 0, 0.5), q = (0, 1, 0), q = (0.5, 0.5, 0) and q = (0.5, 0.5, 0.5) in the reciprocal axes of the cell that is given, where a distortion would double the primitive cell, the phonons are merely interpolated, so an instability there could be missed.", "Our own script gets the gap at 0 K, which is Δ and not 2Δ, from the isotropic transition by Mitrović's fit, the coherence length from that gap, and the penetration depth from λ and the plasma energy, as means over directions for a crystal without defects.", "It's in PBEsol since we don't run r²SCAN's linear response with spin–orbit coupling.", "The remaining notes are on the crystal's structure and ground state.", "A real form can lie above another if it is made at high pressure or temperature. DFT can also misrank two forms, as r²SCAN puts rutile above anatase, and hcp Co above bcc."], "caution": "Some of these results are doubtful; see the notes after them.", "structure": {"cell": {"a": 3.895, "b": 12.776, "c": 7.969}, "sites": [["Pd", "4c", 0, 0.4666, 0.25], ["Pd", "8f", 0, 0.3371, 0.5684], ["Te", "4a", 0, 0, 0], ["Te", "4c", 0, 0.2587, 0.25]], "relaxed_in": "r²SCAN", "starting_structure": "a calculated one from the Materials Project"}, "values": {"electron_phonon_coupling_lambda": 0.71, "lambda_by_the_element_that_moves": {"Pd": 0.44, "Te": 0.27}, "three_lowest_branches_share_of_lambda_percent": 26, "most_strongly_coupled_share_of_the_zone_that_gives_half_of_lambda_percent": 47, "superconducting_temperature_K": 2.6, "superconducting_temperature_at_other_mu_star_K": {"0.10": 3.6, "0.16": 1.9}, "superconducting_temperature_anisotropic_K": 2.8, "superconducting_temperature_by_mcmillans_formula_K": 2.9, "superconducting_temperature_by_allen_and_dynes_formula_K": 3.0, "superconducting_gap_meV": 0.41, "gap_spread_percent": 44, "london_penetration_depth_nm": 58, "coherence_length_nm": 150, "sommerfeld_coefficient_with_phonon_enhancement_mJ_per_K2_per_mol_of_formula_units": 11, "states_of_both_spins_at_fermi_level_per_eV_per_atom": 0.57, "plasma_energy_eV": 4.5, "root_mean_square_fermi_speed_1e6_m_per_s": 0.51, "coupling_weighted_logarithmic_mean_phonon_energy_meV": 9.1, "coupling_weighted_root_mean_square_phonon_energy_meV": 11, "lambda_times_mean_square_phonon_energy_meV2": 87, "phonon_energy_below_which_half_of_lambda_lies_meV": 9.2, "highest_phonon_energy_meV": 24}, "ground_state": {"method": "r²SCAN", "program": "dft", "energy_above_hull_meV_per_atom": 63, "magnetic_order": "none"}, "notes_on_the_results": {"notes": ["The values aren't for the structure given, but for the one to which it relaxes again in PBEsol without spin–orbit coupling, where its volume is 3.2% smaller.", "The anisotropic transition temperature is from equations that let the gap vary over the Fermi surface, and follow the density of states away from the Fermi level. At a quarter of that temperature, the middle 90% of the states at the Fermi level have gaps of 0.32 to 0.51 meV, a spread of 44% of their mean.", "The remaining notes are on the crystal's structure and ground state.", "The crystal lies 63 meV per atom above another structure of this formula, one from OQMD in space group R32."]}, "run_times": {"this_property": ["PBEsol single point, 2 runs (10 atoms): 6 s (48 k-points) and 24 s (540 k-points) on 4 vCPUs (Intel Xeon).", "PBEsol relaxation (10 atoms, 240 k-points, 6 steps): 21 s on 4 vCPUs (AMD EPYC 9R45).", "PBEsol+SOC DFPT electron–phonon coupling with its ground state, Boltzmann resistivity and Eliashberg equations (10 atoms, 162 k-points, 6-point q-mesh, 3,072-point fine k- and q-mesh): 4.4 h on 60 vCPUs (Intel Xeon).", "Together these used 263 vCPU-hours."]}}